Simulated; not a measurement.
{"material": "amorphous SiO₂/largely crystalline HfO₂ with an oxide layer of 75% Sn and 25% Nb", "family": "dipole layers between amorphous silica and largely crystalline hafnia", "design": {"dopant": "Sn", "codopant": "Nb", "share": 25}, "added_cations_1e14_per_cm2": {"Nb": 1.81, "Sn": 5.44}, "method": "Learned potentials made this structure. NEP89 quenched the two films, and PET-MAD relaxed them, and then, with every mass set to 25 u, melted the middle of the stack at 5000 K, held it at 3200 K for 4.5 ps, cooled it to 1400 K in 9 ps and then to 100 K, and relaxed it. r²SCAN at 500 eV (PAW, Γ point, dipole correction) then relaxed it for up to 12 steps, towards 0.12 eV/Å. Atoms tagged 0 stayed where the potentials put them, and those tagged 2 moved as one body. The undoped stacks' and crystalline oxides' values were calculated beforehand in the DFT code, with the same PAW files. A threshold shift is the vacuum step of a blank, which is the same stack with a layer of HfO₂, less this stack's.", "check_against_measurements": "This method missed its check: for six elements, differences between mean shifts were 0.32 V off, where 0.25 was allowed and predicting no change gives 0.44. That supports a large change's direction, and not its size. The other quantities are unchecked. No measured shift was compared for Nb. No measured shift was compared for Sn.", "limits": "There is no silicon channel, gate metal or fixed charge, and the layer was put at the interface by hand. The potentials have no explicit long-range electrostatics. PET-MAD's energies favour large dipoles more than r²SCAN's do, so it probably exaggerates differences between layers. The slab's free faces can set its gap. The melt's height is fixed by an assumed volume for each oxide, which the added thickness mostly repeats.", "note": "This is one small glass. Its step scatters from glass to glass by 0.6 to 1.2 V, depending on the layer, so only the mean of many is a prediction. A state's shares are as the DFT code divides it among the atoms, and another division would give other shares.", "zero_of_the_shifts": "The blank only adds HfO₂ to HfO₂, which should shift nothing, yet its vacuum step lies 0.26 ± 0.05 V from that of the stack with no layer, for an unknown cause. So the zero of these shifts is unsure by about that much, and those from the blank were mostly more negative than the measured ones. This layer's mean shift is negative from the blank and positive from the stack with no layer, so the calculation doesn't show which way it moves a threshold.", "threshold_shift_of_all_cells_V": {"mean": -0.129, "standard_error": 0.076, "cells": 112, "mean_from_the_stack_with_no_layer": 0.129}, "r2SCAN": {"vacuum_step_hafnia_less_silica_eV": -2.365, "slab_gap_eV": 3.036, "highest_filled_state_shares": {"O": 0.96, "Si": 0.02, "Hf": 0.0, "Sn": 0.01, "Nb": 0.0}, "lowest_empty_state_shares": {"O": 0.55, "Si": 0.02, "Hf": 0.08, "Sn": 0.28, "Nb": 0.07}, "threshold_shift_V": 0.535, "largest_force_left_eV_per_angstrom": 0.111, "dopants": {"Nb": {"effective_coordination_number": 4.62, "oxygen_bond_angstrom": 1.922, "share_of_its_oxygens_on_Si": 0.11, "share_of_its_oxygens_on_Hf": 0.44}, "Sn": {"effective_coordination_number": 5.03, "oxygen_bond_angstrom": 2.029, "share_of_its_oxygens_on_Si": 0.32, "share_of_its_oxygens_on_Hf": 0.52}}, "Si_O_Si_bridges": 41, "oxygens_on_one_Si": 14, "O_O_bonds": 0}, "structure_from_the_learned_potentials": {"cell_angstrom": [10.5, 10.5, 30.0], "elements": "O O Si O O Si O O O O Si Si O Si O O Si Si Si O Si O O O Si Si O O O O Si Si O O O O Si O O O O O Si O Si Si O Si O O O O Si O O O O O O O O Si O Si Si Si O O Si O O O O O Hf O O O O O O Hf Hf Hf Hf O Hf Hf O O O O O O O Hf O Hf O O O O O O Hf O Hf Hf O O Hf O Hf O O O O O Hf Hf Hf O O Hf O O O Hf O O O Hf Hf O O Hf O O O O Hf Hf O O O Sn Sn O O Nb O O O Sn Sn O O O O O O Sn Sn O O O O Nb O", "tags": "1001110011011110011100101001010001101000000101000011000101100111111101012112212121111221111122222121122112221122212211111111222211122122121122221111111111111111111111111", "positions_angstrom": [[9.294, 5.79, 11.676], [4.109, 6.675, 7.624], [1.584, 4.051, 8.147], [8.772, 9.302, 12.505], [6.756, 5.548, 11.594], [1.535, 4.073, 11.365], [2.352, 7.379, 5.87], [8.678, 5.124, 7.764], [4.119, 1.661, 10.324], [1.529, 5.461, 12.178], [1.629, 8.667, 6.591], [8.063, 4.919, 12.304], [5.75, 0.874, 18.823], [1.371, 9.072, 9.709], [6.551, 3.142, 15.01], [1.655, 8.47, 8.217], [7.398, 9.168, 8.68], [3.757, 8.239, 11.105], [9.094, 9.926, 11.071], [2.697, 3.11, 12.012], [3.836, 0.393, 6.449], [2.869, 3.189, 7.679], [4.062, 2.78, 14.886], [0.127, 3.354, 7.983], [0.915, 10.402, 15.6], [7.943, 5.652, 6.4], [7.91, 9.407, 5.58], [10.364, 9.231, 10.285], [6.96, 10.434, 7.76], [2.241, 8.017, 10.577], [5.672, 6.67, 8.044], [6.789, 10.482, 6.139], [5.194, 10.15, 5.899], [2.044, 0.06, 9.757], [9.52, 3.691, 15.995], [5.534, 3.272, 6.805], [8.398, 1.647, 18.164], [0.074, 8.82, 6.103], [6.182, 8.06, 8.739], [6.534, 6.389, 6.712], [7.602, 4.289, 5.528], [2.514, 9.981, 6.197], [3.943, 3.288, 6.449], [4.364, 9.513, 10.258], [9.007, 8.393, 6.306], [2.331, 8.676, 13.709], [3.984, 0.674, 8.054], [2.973, 6.073, 6.618], [8.116, 2.613, 7.43], [3.692, 1.853, 5.695], [0.214, 3.162, 11.584], [1.769, 4.289, 9.761], [9.042, 3.619, 8.278], [3.614, 4.779, 5.795], [7.008, 1.477, 5.495], [4.617, 6.877, 10.886], [8.846, 6.849, 5.753], [7.158, 8.689, 16.072], [8.14, 3.28, 12.146], [8.65, 8.45, 7.904], [5.913, 5.393, 9.012], [3.644, 0.331, 9.592], [8.777, 3.306, 9.796], [9.26, 2.635, 11.181], [4.164, 2.768, 11.468], [5.5, 5.518, 10.61], [8.086, 5.059, 13.867], [4.729, 4.154, 10.912], [7.038, 2.917, 6.264], [7.795, 9.632, 10.142], [1.665, 5.462, 7.369], [5.17, 2.08, 12.575], [0.448, 5.968, 24.499], [6.874, 9.184, 20.596], [1.455, 4.087, 20.589], [8.088, 7.709, 22.49], [5.368, 0.714, 22.685], [1.688, 5.973, 20.233], [8.133, 2.457, 24.445], [4.415, 9.784, 20.85], [0.443, 2.468, 24.504], [6.136, 10.264, 16.982], [1.272, 8.308, 18.432], [6.694, 7.009, 17.292], [2.169, 5.854, 15.648], [0.441, 9.47, 24.505], [6.841, 4.208, 24.072], [3.284, 5.975, 19.016], [4.692, 0.597, 15.893], [6.56, 3.2, 20.324], [0.957, 8.331, 12.932], [4.535, 6.255, 20.631], [8.088, 4.206, 22.487], [8.133, 9.454, 24.451], [5.368, 4.213, 22.682], [1.59, 7.719, 24.076], [0.118, 0.716, 22.688], [2.906, 0.62, 20.229], [2.838, 7.725, 22.489], [3.218, 3.982, 19.534], [4.912, 5.74, 17.561], [8.088, 0.705, 22.492], [5.368, 7.717, 22.684], [9.511, 9.52, 20.958], [5.192, 8.056, 20.019], [0.116, 7.718, 22.689], [4.252, 2.464, 22.971], [6.839, 7.709, 24.075], [6.951, 6.921, 19.362], [1.183, 9.389, 16.839], [1.588, 0.718, 24.079], [8.138, 5.953, 24.445], [9.504, 2.463, 22.974], [1.43, 1.954, 20.595], [5.692, 2.462, 24.499], [2.884, 9.47, 24.45], [8.195, 0.811, 19.578], [0.133, 4.039, 19.077], [8.39, 4.058, 20.155], [8.558, 7.767, 20.296], [10.242, 0.731, 20.223], [2.14, 3.844, 16.712], [4.928, 3.128, 17.258], [6.43, 0.593, 20.689], [2.839, 4.216, 22.486], [2.889, 5.968, 24.44], [2.886, 2.472, 24.448], [9.506, 5.962, 22.973], [9.92, 7.989, 18.913], [1.314, 1.442, 16.121], [3.22, 1.446, 18.437], [9.502, 9.465, 22.977], [6.837, 0.708, 24.076], [8.139, 3.219, 18.321], [5.695, 5.962, 24.496], [4.256, 5.965, 22.968], [9.138, 5.873, 20.825], [0.118, 4.213, 22.688], [9.458, 2.579, 20.924], [1.324, 9.998, 19.69], [1.593, 4.216, 24.074], [4.251, 9.466, 22.975], [5.691, 9.462, 24.503], [2.839, 0.722, 22.493], [2.046, 10.119, 14.441], [8.401, 9.278, 14.455], [8.97, 5.552, 15.499], [3.942, 5.3, 14.905], [2.571, 7.589, 14.872], [5.259, 4.488, 15.846], [9.176, 7.413, 14.438], [10.065, 1.447, 18.195], [3.276, 8.034, 19.115], [3.223, 2.016, 16.512], [0.053, 6.614, 12.928], [6.582, 5.76, 15.668], [6.876, 0.235, 14.384], [0.435, 5.634, 14.73], [5.598, 8.668, 18.075], [3.606, 8.696, 12.677], [8.537, 6.302, 17.26], [0.328, 3.153, 17.276], [4.923, 2.866, 19.2], [9.892, 10.383, 15.119], [7.726, 0.919, 16.933], [9.278, 1.032, 11.149], [4.399, 1.956, 20.887], [5.668, 1.701, 14.33], [1.87, 6.52, 17.494]]}, "structure_after_r2SCAN": {"cell_angstrom": [10.5, 10.5, 30.0], "elements": "O O Si O O Si O O O O Si Si O Si O O Si Si Si O Si O O O Si Si O O O O Si Si O O O O Si O O O O O Si O Si Si O Si O O O O Si O O O O O O O O Si O Si Si Si O O Si O O O O O Hf O O O O O O Hf Hf Hf Hf O Hf Hf O O O O O O O Hf O Hf O O O O O O Hf O Hf Hf O O Hf O Hf O O O O O Hf Hf Hf O O Hf O O O Hf O O O Hf Hf O O Hf O O O O Hf Hf O O O Sn Sn O O Nb O O O Sn Sn O O O O O O Sn Sn O O O O Nb O", "tags": "1001110011011110011100101001010001101000000101000011000101100111111101012112212121111221111122222121122112221122212211111111222211122122121122221111111111111111111111111", "positions_angstrom": [[9.38, 5.839, 11.671], [4.109, 6.675, 7.624], [1.584, 4.051, 8.147], [8.812, 9.398, 12.54], [6.832, 5.578, 11.624], [1.588, 4.039, 11.36], [2.352, 7.379, 5.87], [8.678, 5.124, 7.764], [4.199, 1.612, 10.364], [1.606, 5.422, 12.191], [1.629, 8.667, 6.591], [8.162, 4.947, 12.303], [6.047, 0.901, 18.92], [1.402, 9.061, 9.718], [6.719, 3.159, 15.059], [1.655, 8.47, 8.217], [7.398, 9.168, 8.68], [3.803, 8.214, 11.092], [9.124, 9.943, 11.064], [2.76, 3.079, 12.001], [3.836, 0.393, 6.449], [2.869, 3.189, 7.679], [4.241, 2.842, 15.009], [0.127, 3.354, 7.983], [1.132, 10.417, 15.666], [7.943, 5.652, 6.4], [7.91, 9.407, 5.58], [10.404, 9.225, 10.32], [6.96, 10.434, 7.76], [2.278, 8.0, 10.582], [5.672, 6.67, 8.044], [6.789, 10.482, 6.139], [5.194, 10.15, 5.899], [2.088, 0.043, 9.786], [9.731, 3.728, 16.073], [5.534, 3.272, 6.805], [8.681, 1.631, 18.301], [0.074, 8.82, 6.103], [6.182, 8.06, 8.739], [6.534, 6.389, 6.712], [7.602, 4.289, 5.528], [2.514, 9.981, 6.197], [3.943, 3.288, 6.449], [4.404, 9.479, 10.234], [9.007, 8.393, 6.306], [2.452, 8.67, 13.726], [3.984, 0.674, 8.054], [2.973, 6.073, 6.618], [8.116, 2.613, 7.43], [3.692, 1.853, 5.695], [0.255, 3.149, 11.59], [1.796, 4.278, 9.761], [9.042, 3.619, 8.278], [3.614, 4.779, 5.795], [7.008, 1.477, 5.495], [4.656, 6.841, 10.909], [8.846, 6.849, 5.753], [7.43, 8.686, 16.122], [8.184, 3.303, 12.144], [8.65, 8.45, 7.904], [5.913, 5.393, 9.012], [3.686, 0.311, 9.596], [8.794, 3.346, 9.805], [9.293, 2.649, 11.17], [4.242, 2.734, 11.496], [5.57, 5.503, 10.628], [8.308, 5.034, 13.874], [4.847, 4.113, 10.963], [7.038, 2.917, 6.264], [7.821, 9.612, 10.15], [1.665, 5.462, 7.369], [5.219, 2.063, 12.652], [0.76, 5.967, 24.624], [7.175, 9.195, 20.714], [1.755, 4.091, 20.706], [8.4, 7.708, 22.615], [5.679, 0.713, 22.81], [1.992, 5.968, 20.332], [8.444, 2.456, 24.57], [4.718, 9.787, 20.968], [0.754, 2.467, 24.629], [6.412, 10.286, 16.968], [1.575, 8.338, 18.505], [7.013, 7.032, 17.38], [2.356, 5.89, 15.717], [0.752, 9.47, 24.63], [7.152, 4.208, 24.197], [3.585, 5.985, 19.112], [4.876, 0.671, 16.007], [6.858, 3.237, 20.419], [1.065, 8.314, 12.988], [4.853, 6.289, 20.709], [8.4, 4.206, 22.612], [8.444, 9.453, 24.576], [5.679, 4.213, 22.807], [1.902, 7.718, 24.201], [0.429, 0.715, 22.813], [3.206, 0.621, 20.339], [3.15, 7.724, 22.614], [3.523, 3.99, 19.653], [5.234, 5.776, 17.693], [8.4, 0.705, 22.617], [5.679, 7.716, 22.809], [9.828, 9.529, 21.088], [5.497, 8.089, 20.07], [0.427, 7.718, 22.814], [4.564, 2.463, 23.096], [7.15, 7.708, 24.2], [7.279, 6.963, 19.438], [1.432, 9.415, 16.913], [1.9, 0.718, 24.204], [8.449, 5.952, 24.57], [9.815, 2.462, 23.098], [1.739, 1.958, 20.725], [6.003, 2.461, 24.624], [3.195, 9.469, 24.574], [8.493, 0.816, 19.719], [0.393, 4.05, 19.213], [8.704, 4.066, 20.283], [8.87, 7.777, 20.411], [10.552, 0.734, 20.338], [2.336, 3.866, 16.843], [5.145, 3.18, 17.379], [6.718, 0.594, 20.791], [3.151, 4.216, 22.611], [3.2, 5.968, 24.565], [3.198, 2.471, 24.573], [9.817, 5.962, 23.098], [10.241, 8.004, 19.045], [1.537, 1.45, 16.201], [3.489, 1.459, 18.552], [9.813, 9.465, 23.102], [7.149, 0.708, 24.201], [8.446, 3.212, 18.44], [6.007, 5.961, 24.621], [4.567, 5.964, 23.092], [9.444, 5.881, 20.954], [0.429, 4.212, 22.813], [9.765, 2.585, 21.054], [1.632, 10.012, 19.788], [1.905, 4.215, 24.199], [4.563, 9.465, 23.1], [6.002, 9.461, 24.628], [3.15, 0.722, 22.618], [2.216, 10.114, 14.471], [8.602, 9.296, 14.495], [9.15, 5.569, 15.519], [4.184, 5.372, 15.077], [2.746, 7.596, 14.893], [5.497, 4.512, 15.972], [9.308, 7.418, 14.414], [10.352, 1.459, 18.315], [3.577, 8.055, 19.202], [3.415, 2.057, 16.635], [0.173, 6.588, 12.946], [6.895, 5.725, 15.788], [6.996, 0.239, 14.623], [0.627, 5.676, 14.788], [5.91, 8.718, 18.134], [3.696, 8.686, 12.664], [8.872, 6.38, 17.286], [0.512, 3.203, 17.381], [5.222, 2.859, 19.308], [10.1, 10.361, 15.206], [8.022, 0.895, 17.073], [9.297, 1.05, 11.098], [4.712, 1.958, 21.007], [5.789, 1.732, 14.401], [2.182, 6.557, 17.576]]}, "run_times": ["melt and quench of 2 cells with the learned potential PET-MAD, 64 runs (169 atoms): 3,264 to 5,570 s each on 4 vCPUs (AMD EPYC, Intel Xeon).", "r²SCAN relaxation, 126 runs (169 atoms): 157 to 1,310 s each on 16 vCPUs (AMD EPYC, Intel Xeon).", "HSE06 single point, 3 runs (169 atoms): 434 to 859 s each on 16 vCPUs (AMD EPYC, Intel Xeon)."]}